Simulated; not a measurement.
{"formula": "BiGeTe3", "space_group": "C2/m", "property": "optical response and colour of a metal", "method": {"name": "r²SCAN+rVV10", "program": "dft", "known_error": "In our tests on 21 metals, its reflectance near 633 nm missed the measured one by 4 percentage points in the median, but by 19 to 28 in copper, TiN and AuAl₂, and in an earlier test by 38 in VN."}, "notes": ["The spectrum is that of independent particles, without local fields or spin–orbit coupling. The free electrons' damping isn't calculated, but taken as 0.1 eV. The transitions between bands are smeared by 0.1 eV, and their lifetimes, which would smooth peaks and dips, are left out.", "A reflectance is a flat surface's at normal incidence, and the colour is that of its mirror reflection in daylight. They and ε are means over polarisations. The film is free-standing and has that mean ε, and the sunlight is AM1.5G. The sphere is far smaller than the wavelength, and a value for a range is a mean over photon energy."], "caution": "The crystal's structure or ground state is in some doubt; see the notes after the results.", "values": {"unscreened_plasma_energy_of_free_electrons_eV": null, "polarisation_of_plasmon_and_onset": "none, as they are those of the mean ε", "lowest_plasmon_eV": null, "interband_onset_eV": null, "reflectance_percent": {"450 nm": 65, "550 nm": 67, "633 nm": 66, "650 nm": 65}, "permittivity_at_633_nm": {"ε1": 9.0, "ε2": 49}, "interband_ε2": {"0.5 eV": 11, "0.75 eV": 16, "1 eV": 19, "1.25 eV": 30, "1.5 eV": 36, "2 eV": 49, "3 eV": 20, "5 eV": 3.7}, "colour_CIELAB": {"L*": 85, "a*": -1, "b*": 1, "C*": 1}, "sunlight_absorbed_by_an_opaque_piece_percent": 38, "daylight_through_a_10_nm_film_percent": 10, "width_of_hyperbolic_range_eV": 0.0, "absorption_of_a_small_sphere_in_water_um2_per_um3": {"400 to 700 nm": 8.6, "700 to 1350 nm": 1.6}, "mean_interband_ε2_from_800_to_2500_nm": 23}, "structure": {"cell": {"a": 24.239, "b": 4.328, "c": 6.132, "beta": 93.43}, "sites": [["Bi", "4i", 0.1145, 0, 0.1841], ["Ge", "4i", 0.3049, 0, 0.2999], ["Te", "4i", 0.1154, 0, 0.6958], ["Te", "4i", 0.2918, 0, 0.7552], ["Te", "4i", 0.4795, 0, 0.7852]], "relaxed_in": "r²SCAN+rVV10", "starting_structure": "a calculated one from the Alexandria database"}, "ground_state": {"method": "r²SCAN+rVV10", "program": "dft", "energy_above_hull_meV_per_atom": 86, "magnetic_order": "none"}, "notes_on_the_results": {"notes": ["In this method it is a semimetal, whose few free carriers depend on how the Fermi level is smeared. Their plasma energy comes out about 0.6 eV (0.8 nearly perpendicular to the ab plane, 0.3 at 8° from a and 0.3 along b), which is too rough to count as a value, and the plasmon gets none either.", "Up to 8 eV, the mean ε₂ of the transitions between bands has local peaks of 49 at 1.9 eV and 4.9 at 7.2 eV. It is already over 1 at 0.3 eV, the lowest energy that is looked at, so no onset is given.", "At 633 nm, by axis, ε is −1.7 + 46i nearly perpendicular to the ab plane, 4.3 + 52i along b and 25 + 51i at 6° from a. Depending on the polarisation, the reflectance runs from 64 to 67%, a contrast of 3 points.", "The absorption of a small sphere of it in water has no strong, clear peak between 0.5 and 5 eV, but rises to 143 μm² per μm³ by 5 eV. The sphere's plasmon needs ε₁ near −3.5 and a small ε₂.", "From 6.42 eV to 7.19 eV, ε₁ is negative for one polarisation and positive for another, and that is the widest of several such stretches. But to count as hyperbolic it has to be larger in size than ε₂ in both, and no such range is 0.05 eV wide. Within that stretch it comes nearest at 6.64 eV, where ε is −1.1 + 4.5i nearly perpendicular to the ab plane and 0.72 + 3.0i at 7° from a.", "The remaining notes are on the crystal's structure and ground state.", "The crystal lies 86 meV per atom above another structure of this formula, one built by analogy with a form of SnGeTe₃, in space group P-31m.", "The ground state's bands, in r²SCAN+rVV10, touch or overlap only slightly, and that functional can close a real gap.", "Spin–orbit coupling takes the ground state's density of states at the Fermi level from 0.05 to 0.08 per eV per atom."]}, "run_times": {"this_property": ["r²SCAN+rVV10 single point with independent-particle optics (10 atoms, 120 k-points, 86 empty bands): 14 min on 16 vCPUs (AMD EPYC)."]}}